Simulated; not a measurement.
{"formula": "FeP4", "space_group": "C222_1", "property": "elastic stiffness", "method": {"name": "r²SCAN, from the stresses under strains of about 1% with the atoms relaxed, at 0 K", "program": "dft", "known_error": "In our tests of r²SCAN on semiconductors and insulators without moments, the bulk modulus was typically 6% from the measured one (167 crystals), and the shear modulus 4%, mostly too high (57)."}, "notes": ["The constants are the independent ones, in Voigt's notation, with x along a and y in the plane of a and b.", "The first three moduli are a polycrystal's, as Hill's means of Reuss's and Voigt's bounds, and they give the sound speeds and the Debye temperature. The hydrostatic bulk modulus is a single crystal's, in the limit of zero pressure. The minimum conductivity is Cahill's estimate of what vibrations alone would carry in the same solid fully disordered, at high temperature, and isn't the crystal's.", "An elastically stable crystal can still have unstable vibrations.", "The remaining notes are on the crystal's structure and ground state.", "A real form can lie above another if it is made at high pressure or temperature. DFT can also misrank two forms, as r²SCAN puts rutile above anatase, and hcp Co above bcc.", "r²SCAN puts the magnetic metals Cr, Fe and Co too low in energy beside many of their compounds, so one that has been made can seem unstable, most of all where that element is among its competing phases.", "The gap in r²SCAN is typically 20 to 30% too narrow, by our tests."], "caution": "The crystal's structure or ground state is in some doubt; see the notes after the results.", "structure": {"cell": {"a": 4.989, "b": 10.205, "c": 5.53}, "sites": [["Fe", "4b", 0, 0.1736, 0.25], ["P", "8c", 0.1802, 0.1823, 0.6339], ["P", "8c", 0.2116, 0.4812, 0.6976]], "relaxed_in": "r²SCAN", "starting_structure": "a measured one from the Crystallography Open Database"}, "values": {"bulk_modulus_GPa": 147, "shear_modulus_GPa": 131, "young_modulus_GPa": 303, "poisson_ratio": 0.16, "elastically_stable": true, "elastic_constants_GPa": {"C11": 372, "C12": 93.5, "C13": 32.4, "C22": 313, "C23": 16.0, "C33": 358, "C44": 83.1, "C55": 116, "C66": 185}, "density_g_per_cm3": 4.24, "hydrostatic_bulk_modulus_GPa": 146, "bulk_modulus_bounds_GPa": [146, 148], "shear_modulus_bounds_GPa": [126, 137], "universal_anisotropy_index": 0.47, "bulk_over_shear_modulus": 1.12, "young_moduli_along_x_y_z_GPa": [342, 289, 355], "linear_compressibilities_along_x_y_z_per_TPa": [1.83, 2.52, 2.51], "longitudinal_sound_speed_km_per_s": 8.71, "transverse_sound_speed_km_per_s": 5.57, "mean_sound_speed_km_per_s": 6.12, "debye_temperature_K": 754, "minimum_lattice_thermal_conductivity_W_per_m_K": 1.9}, "measured": ["Measured: density 4.22 g/cm³ (orthorhombic high-pressure (p), 298 K, X-ray density)."], "ground_state": {"method": "r²SCAN", "program": "dft", "energy_above_hull_meV_per_atom": 27, "magnetic_order": "none"}, "notes_on_the_results": {"notes": ["The remaining notes are on the crystal's structure and ground state.", "The crystal lies 27 meV per atom above another structure of this formula, a measured one (COD 1539808) in space group C2/c."]}, "run_times": {"this_property": ["r²SCAN relaxation in a fixed cell for the elastic constants, 6 runs (10 atoms, 144 k-points, 4 steps): 9 to 14 s each on 16 vCPUs (AMD EPYC), summing to 66 s."]}}